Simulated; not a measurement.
{"formula": "RbLi3Te2", "space_group": "C2/m", "property": "spin–orbit splittings at the band edges", "method": {"name": "r²SCAN with spin–orbit coupling", "program": "dft", "known_error": "In our tests on 11 semiconductors with no atom heavier than tellurium, r²SCAN's split-off energies were typically 5% under the measured ones (in Carrier and Wei, arXiv:cond-mat/0403409), while its gaps are usually too narrow, and its spin splittings have had only one test against measurement (Sakano et al., arXiv:1205.3005)."}, "notes": ["The bands, and so the gap, were made self-consistent with spin–orbit coupling, with no atom moved.", "The crystal has an inversion, which with time reversal keeps every level twofold, so no band's spins are split.", "Coordinates of k are in the reciprocal axes of the conventional cell.", "The remaining notes are on the crystal's structure and ground state.", "The gap in r²SCAN+rVV10 is typically 20 to 30% too narrow, by our tests.", "With spin–orbit coupling a gap in r²SCAN+rVV10 is usually too narrow, so it needn't be nearer the real one than the gap without."], "structure": {"cell": {"a": 17.888, "b": 4.656, "c": 8.915, "beta": 114.41}, "sites": [["Rb", "4i", 0.1302, 0, 0.0418], ["Li", "4i", 0.0657, 0, 0.401], ["Li", "4i", 0.3091, 0, 0.5333], ["Li", "4i", 0.4031, 0, 0.3653], ["Te", "4i", 0.2016, 0, 0.6826], ["Te", "4i", 0.4761, 0, 0.7427]], "relaxed_in": "r²SCAN+rVV10", "starting_structure": "a calculated one, made by putting other elements into a structure from the Materials Project or the Crystallography Open Database and relaxing it with the learned potential PET-OMat"}, "values": {"r²SCAN_gap_without_the_coupling_eV": 2.94, "r²SCAN_gap_with_the_coupling_eV": 2.78, "valence_top_at": "Γ", "conduction_bottom_at": "near k = (0.96, 0.43, −0.04)", "valence_spin_splitting_meV": 0, "valence_spin_splitting_coefficient_α_eV_Å": 0, "conduction_spin_splitting_meV": 0, "conduction_spin_splitting_coefficient_α_eV_Å": 0}, "ground_state": {"method": "r²SCAN+rVV10", "program": "dft", "energy_above_hull_meV_per_atom": 39, "magnetic_order": "none"}, "notes_on_the_results": {"notes": ["Without the coupling, neither edge is a threefold level that lies clear of the other bands, so no split-off energy is given."]}, "run_times": {"this_property": ["r²SCAN single point, 2 runs (12 atoms): 11 s (36 k-points) and 24 s (135 k-points) on 4 vCPUs (Intel Xeon).", "r²SCAN single point with band energies (12 atoms, 36 k-points, bands at 66 k-points): 12 s on 16 vCPUs (Intel Xeon).", "r²SCAN single point with band energies, 2 runs (12 atoms, 36 k-points): 19 s (bands at 38 k-points) and 23 s (bands at 30 k-points) on 4 vCPUs (Intel Xeon).", "r²SCAN+SOC single point with band energies (12 atoms, 36 k-points, with a search for the band edges over many further k-points): 13 s on 16 vCPUs (Intel Xeon).", "Together these used 12 vCPU-minutes."]}}